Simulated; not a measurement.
{"material": "amorphous As₁₀In₆Te₇₆Se₈", "nominal_atomic_percent": {"As": 10.0, "In": 6.0, "Se": 8.0, "Te": 76.0}, "how_its_cells_were_made": "A learned potential (a NEP) cooled 6 melts of about 100 atoms (starting temperature 1200 K) at 0.7 K/ps, under 0.3 GPa, and another, PET-MAD, annealed them. VASP, in r²SCAN+rVV10 without spin, then relaxed each glass's atoms and volume at 0 K. The melts were cooled under a load, which was chosen to bring six trial glasses near their measured densities. So fast a quench leaves more disorder than a real glass has, and the composition may really crystallise or unmix.", "cell": "Number 2 of 6. One cell's values scatter about the glass's.", "atoms_in_the_cell": {"As": 10, "In": 6, "Se": 8, "Te": 76}, "structure": {"method": "A learned potential's quench, last relaxed in r²SCAN+rVV10 by our DFT code.", "cubic_cell_side_angstrom": 15.15, "positions_angstrom": {"As": [[14.01, 10.5, 10.01], [6.02, 3.02, 10.0], [13.55, 9.32, 5.97], [8.64, 9.54, 14.58], [13.84, 5.34, 5.61], [5.85, 11.7, 14.06], [5.3, 12.23, 3.35], [2.37, 3.57, 15.08], [14.68, 7.51, 4.73], [13.49, 0.03, 9.09]], "In": [[7.31, 1.0, 1.07], [9.44, 2.52, 4.16], [9.83, 10.94, 10.91], [9.16, 13.19, 13.99], [2.01, 10.17, 3.15], [6.41, 0.04, 12.01]], "Se": [[9.94, 10.53, 8.36], [7.14, 12.75, 0.62], [3.54, 11.54, 4.83], [8.0, 12.53, 11.74], [4.76, 3.7, 0.43], [13.47, 2.46, 9.63], [4.88, 2.25, 11.92], [14.27, 5.62, 8.38]], "Te": [[10.23, 3.59, 0.46], [1.17, 3.06, 6.1], [11.3, 5.95, 5.92], [12.07, 7.71, 12.58], [13.37, 12.14, 8.11], [7.06, 10.21, 3.64], [0.08, 6.01, 13.21], [5.5, 8.92, 5.54], [11.1, 14.89, 10.28], [1.62, 11.11, 9.94], [6.45, 5.82, 10.85], [1.75, 1.03, 14.5], [13.25, 14.84, 5.5], [2.62, 6.87, 10.21], [2.22, 12.43, 0.97], [11.53, 0.77, 1.08], [4.08, 10.42, 0.54], [2.38, 4.63, 12.67], [15.04, 14.41, 11.09], [9.4, 15.12, 2.78], [9.69, 1.36, 7.82], [1.76, 7.7, 6.13], [10.33, 4.42, 8.8], [14.53, 10.98, 4.12], [12.05, 13.9, 12.75], [7.92, 4.96, 13.06], [6.27, 14.09, 5.02], [7.07, 6.61, 5.72], [1.71, 3.07, 3.32], [5.32, 6.0, 14.54], [11.11, 9.21, 4.88], [10.68, 11.07, 15.12], [12.49, 11.15, 12.14], [14.75, 14.96, 3.2], [13.54, 4.88, 2.76], [8.57, 0.84, 13.68], [10.11, 13.33, 6.27], [5.62, 4.45, 4.43], [7.37, 2.97, 6.03], [1.4, 6.25, 1.84], [1.71, 9.91, 12.54], [4.57, 11.79, 9.28], [10.79, 4.91, 3.18], [4.68, 0.21, 1.66], [4.09, 3.42, 8.18], [0.78, 12.24, 7.09], [10.02, 3.65, 11.43], [10.73, 11.82, 4.03], [5.85, 9.44, 8.94], [11.88, 2.11, 5.94], [0.33, 7.84, 8.87], [4.1, 1.71, 3.91], [7.53, 12.6, 6.96], [12.1, 7.11, 0.13], [9.14, 8.4, 12.14], [4.44, 6.24, 8.2], [9.05, 8.16, 8.59], [6.22, 7.76, 1.42], [1.16, 0.17, 6.7], [0.68, 3.32, 9.28], [13.03, 4.75, 11.87], [0.34, 11.74, 14.08], [3.41, 0.03, 8.33], [7.76, 3.74, 1.82], [3.25, 7.46, 3.59], [9.11, 7.51, 0.97], [14.57, 2.26, 0.27], [6.98, 0.64, 9.22], [2.07, 0.89, 10.71], [0.57, 8.74, 0.75], [13.26, 13.55, 1.38], [13.3, 9.24, 1.98], [4.35, 13.66, 13.16], [12.78, 2.35, 13.4], [11.54, 7.05, 9.18], [6.11, 8.6, 11.67]]}}, "density": {"method": "The volume that VASP's r²SCAN+rVV10 gave after the learned potential's quench.", "known_error": "It was about 4% under the measured density in 32 chalcogenide glasses and films.", "g_per_cm3": 5.62}, "thermal_conductivity": {"method": "Calculated by the harmonic theory of Allen and Feldman, in r²SCAN+rVV10 without spin, by our plane-wave PAW DFT code. That relaxed the cell's atoms again at its volume, to 0.003 eV/Å, and found its force constants by perturbation theory, at 300 eV and Γ. They were interpolated to 4×4×4 wavevectors. The long-ranged forces of the Born charges are left out in this cell, where the filled and empty levels at that k-point, which may be a defect's, lie within 0.5 eV, and the levels there are smeared by 0.05 eV. A mode's diffusivity sums its couplings to the others by the heat flux, and we gave that sum's delta function a Gaussian's standard deviation of 0.26 meV, which is four spacings of the lower half of the modes. The modes have Bose–Einstein statistics, and the structure is frozen at every temperature. Anharmonicity, the long free paths of sound waves, any electrons' heat and a film's interfaces are left out.", "known_error": "It usually reads low, and it failed its check on changes. For about 35 chalcogenide glasses and films at room temperature, it gave a median of about 0.75 of the measured value, and 0.6 to 1.15 for eight in ten. Most bulk selenides read about 0.7, as did Ge₂Sb₂Te₅, the best-measured film, while one laboratory's films and two Te-rich glasses mostly read high. It followed the changes among bulk Ge–Ga–Se glasses, but among like tellurides it did worse than assuming none. Other temperatures are unchecked, and many such glasses soften or crystallise below 600 K.", "at_300_k_w_per_m_k": 0.14, "along_x_y_and_z_at_300_k_w_per_m_k": [0.147, 0.135, 0.137], "by_temperature_w_per_m_k": {"100 K": 0.133, "150 K": 0.137, "200 K": 0.139, "250 K": 0.14, "300 K": 0.14, "400 K": 0.14, "500 K": 0.141, "600 K": 0.141}}, "run_times": ["r²SCAN+rVV10 relaxation, perturbation theory and Allen–Feldman sums in our DFT code (100 atoms): 3,124 s on 16 vCPUs (AMD EPYC)."]}